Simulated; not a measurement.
{"material": "amorphous SiO₂/largely crystalline HfO₂ with an oxide layer of 50% Hg and 50% Mo", "family": "dipole layers between amorphous silica and largely crystalline hafnia", "design": {"dopant": "Mo", "codopant": "Hg", "share": 50}, "added_cations_1e14_per_cm2": {"Hg": 3.63, "Mo": 3.63}, "method": "Learned potentials made this structure. NEP89 quenched the two films, and PET-MAD relaxed them, and then, with every mass set to 25 u, melted the middle of the stack at 5000 K, held it at 3200 K for 4.5 ps, cooled it to 1400 K in 9 ps and then to 100 K, and relaxed it. r²SCAN at 500 eV (PAW, Γ point, dipole correction) then relaxed it for up to 12 steps, towards 0.12 eV/Å. Atoms tagged 0 stayed where the potentials put them, and those tagged 2 moved as one body. The undoped stacks' and crystalline oxides' values were calculated beforehand in the DFT code, with the same PAW files. A threshold shift is the vacuum step of a blank, which is the same stack with a layer of HfO₂, less this stack's.", "check_against_measurements": "This method missed its check: for six elements, differences between mean shifts were 0.32 V off, where 0.25 was allowed and predicting no change gives 0.44. That supports a large change's direction, and not its size. The other quantities are unchecked. No measured shift was compared for Hg. No measured shift was compared for Mo.", "limits": "There is no silicon channel, gate metal or fixed charge, and the layer was put at the interface by hand. The potentials have no explicit long-range electrostatics. PET-MAD's energies favour large dipoles more than r²SCAN's do, so it probably exaggerates differences between layers. The slab's free faces can set its gap. The melt's height is fixed by an assumed volume for each oxide, which the added thickness mostly repeats.", "note": "This is one small glass. Its step scatters from glass to glass by 0.6 to 1.2 V, depending on the layer, so only the mean of many is a prediction. A state's shares are as the DFT code divides it among the atoms, and another division would give other shares.", "zero_of_the_shifts": "The blank only adds HfO₂ to HfO₂, which should shift nothing, yet its vacuum step lies 0.26 ± 0.05 V from that of the stack with no layer, for an unknown cause. So the zero of these shifts is unsure by about that much, and those from the blank were mostly more negative than the measured ones.", "threshold_shift_of_all_cells_V": {"mean": -0.669, "standard_error": 0.073, "cells": 98, "mean_from_the_stack_with_no_layer": -0.416}, "r2SCAN": {"vacuum_step_hafnia_less_silica_eV": -1.14, "slab_gap_eV": 2.483, "highest_filled_state_shares": {"O": 0.95, "Si": 0.0, "Hf": 0.03, "Mo": 0.0, "Hg": 0.01}, "lowest_empty_state_shares": {"O": 0.39, "Si": 0.02, "Hf": 0.0, "Mo": 0.48, "Hg": 0.11}, "threshold_shift_V": -1.246, "largest_force_left_eV_per_angstrom": 2.914, "dopants": {"Hg": {"effective_coordination_number": 1.78, "oxygen_bond_angstrom": 2.102, "share_of_its_oxygens_on_Si": 0.57, "share_of_its_oxygens_on_Hf": 0.14}, "Mo": {"effective_coordination_number": 3.88, "oxygen_bond_angstrom": 1.794, "share_of_its_oxygens_on_Si": 0.31, "share_of_its_oxygens_on_Hf": 0.25}}, "Si_O_Si_bridges": 41, "oxygens_on_one_Si": 14, "O_O_bonds": 1}, "structure_from_the_learned_potentials": {"cell_angstrom": [10.5, 10.5, 30.0], "elements": "O Si Si Si O O O Si O O O Si Si O Si O Si Si Si O Si O O Si O O O Si Si O O O O O Si O O Si O O Si O O O O Si O O Si O O O O Si O Si O O O Si Si O O Si O O O O O O O O Hf O O Hf O O O O Hf O O Hf Hf O Hf O O O Hf O Hf O O O O O Hf O Hf O O O Hf O O Hf O O Hf Hf O O Hf O O O O Hf Hf O O O O Hf O Hf O O Hf O O O Hf O O O Hf O Hf O O Hf O Mo O O O O O O Mo Hg Mo Hg O Mo Hg O O O Hg O O O O O", "tags": "111000111110010001101110010110011100010110000011001010110000011100100001212122111212211222111112212121112212111121222211221111222212112222221121111111111111111111111111", "positions_angstrom": [[0.749, 4.256, 12.694], [4.361, 5.659, 13.584], [6.315, 7.428, 9.16], [1.159, 3.825, 5.96], [6.919, 7.622, 5.976], [6.469, 1.469, 6.197], [10.205, 4.0, 9.872], [8.079, 1.327, 12.52], [2.163, 7.713, 11.144], [7.401, 0.669, 11.197], [6.757, 7.843, 14.751], [8.874, 3.632, 6.285], [10.361, 4.846, 8.461], [8.019, 2.836, 16.421], [3.841, 4.795, 5.764], [1.033, 4.197, 7.547], [7.846, 0.888, 6.874], [7.068, 1.334, 9.752], [4.736, 10.067, 9.84], [4.77, 3.497, 5.365], [5.352, 4.991, 10.833], [9.983, 1.219, 9.89], [2.367, 9.725, 13.018], [8.081, 8.376, 6.86], [1.217, 0.791, 8.197], [6.255, 3.915, 11.603], [1.856, 8.238, 7.378], [3.848, 10.394, 12.898], [0.471, 0.023, 9.394], [8.982, 2.022, 6.579], [10.392, 9.069, 8.829], [4.431, 5.776, 11.948], [5.584, 8.686, 9.842], [4.307, 7.102, 14.281], [2.26, 1.358, 7.094], [3.602, 4.779, 7.363], [3.718, 9.927, 8.587], [9.377, 2.645, 10.358], [2.317, 4.683, 5.171], [7.861, 2.773, 9.752], [9.586, 2.644, 16.355], [7.567, 8.204, 8.419], [1.594, 2.268, 5.945], [10.159, 4.002, 5.334], [4.715, 6.122, 5.442], [6.066, 3.047, 6.248], [2.947, 4.96, 13.892], [5.5, 0.994, 9.552], [0.318, 7.854, 7.853], [0.245, 6.421, 8.627], [1.417, 10.174, 10.638], [8.157, 9.908, 6.318], [10.48, 8.735, 12.335], [4.162, 3.597, 8.305], [9.167, 2.465, 11.981], [5.226, 8.345, 14.834], [7.372, 3.883, 5.724], [3.384, 2.216, 7.906], [7.768, 0.681, 8.46], [3.17, 9.232, 7.211], [5.41, 7.195, 6.452], [4.304, 4.223, 9.803], [6.363, 6.191, 10.233], [1.459, 9.04, 11.824], [5.585, 6.609, 7.967], [2.811, 0.039, 6.318], [4.186, 10.169, 11.327], [9.612, 7.793, 6.732], [8.996, 4.578, 7.608], [4.389, 8.449, 6.52], [5.712, 3.369, 7.82], [4.885, 9.622, 13.904], [4.214, 0.02, 24.4], [1.892, 6.993, 19.174], [5.686, 0.021, 23.015], [2.952, 10.486, 20.591], [2.921, 8.778, 24.772], [8.206, 7.02, 22.821], [7.244, 6.783, 18.962], [6.932, 8.824, 21.234], [0.481, 1.977, 19.55], [8.21, 3.52, 22.822], [8.956, 6.526, 15.625], [4.214, 3.521, 24.403], [6.798, 5.274, 23.306], [1.234, 6.045, 15.336], [0.771, 5.237, 19.578], [5.681, 7.022, 23.013], [0.115, 1.77, 24.823], [0.114, 8.772, 24.825], [5.347, 2.577, 14.226], [10.005, 6.76, 20.194], [8.191, 3.296, 20.722], [9.219, 1.44, 20.305], [1.983, 3.543, 19.229], [2.961, 0.022, 22.814], [5.362, 8.77, 24.828], [1.675, 8.696, 21.185], [9.466, 3.52, 24.403], [4.392, 5.281, 20.733], [1.548, 5.275, 23.301], [3.58, 10.083, 18.458], [6.912, 1.792, 21.255], [9.077, 9.142, 19.924], [1.551, 1.773, 23.3], [0.43, 7.024, 23.01], [5.886, 4.818, 17.251], [6.801, 1.771, 23.308], [4.193, 1.468, 20.628], [10.08, 3.814, 20.31], [5.919, 5.286, 19.272], [8.1, 7.276, 20.61], [5.686, 3.522, 23.016], [7.183, 5.281, 21.146], [1.55, 8.773, 23.298], [0.435, 0.022, 23.009], [0.112, 5.272, 24.825], [5.359, 5.272, 24.829], [1.178, 0.03, 19.352], [3.499, 3.326, 20.561], [9.464, 7.022, 24.402], [8.212, 0.015, 22.822], [1.858, 5.367, 21.238], [1.742, 1.792, 21.19], [10.403, 2.474, 17.705], [7.599, 0.115, 20.255], [2.959, 3.523, 22.818], [9.469, 0.019, 24.402], [8.172, 5.274, 24.776], [8.175, 1.773, 24.777], [0.447, 8.575, 19.523], [2.919, 5.277, 24.772], [2.013, 2.751, 14.849], [7.051, 1.136, 18.648], [6.799, 8.771, 23.306], [2.954, 7.031, 22.816], [0.433, 3.524, 23.01], [2.922, 1.774, 24.771], [4.211, 7.023, 24.401], [5.362, 1.771, 24.828], [3.248, 6.979, 20.676], [4.912, 3.411, 19.072], [8.172, 8.771, 24.779], [6.365, 2.68, 17.664], [7.957, 9.996, 16.116], [10.446, 6.74, 16.442], [7.475, 3.882, 19.016], [4.537, 6.984, 18.802], [10.425, 5.47, 17.658], [10.24, 8.776, 15.09], [8.716, 0.046, 13.298], [0.133, 8.182, 17.513], [1.292, 4.208, 14.435], [1.504, 5.958, 11.782], [4.749, 8.77, 18.326], [9.273, 7.142, 12.751], [6.279, 9.356, 18.793], [9.237, 10.192, 15.049], [6.661, 6.229, 16.091], [4.829, 8.592, 16.43], [5.453, 4.617, 14.154], [10.045, 1.263, 15.496], [7.777, 5.098, 12.518], [4.034, 1.457, 13.252], [7.092, 2.02, 13.56], [10.207, 3.84, 15.352], [4.158, 8.801, 20.47], [5.285, 2.105, 16.05]]}, "structure_after_r2SCAN": {"cell_angstrom": [10.5, 10.5, 30.0], "elements": "O Si Si Si O O O Si O O O Si Si O Si O Si Si Si O Si O O Si O O O Si Si O O O O O Si O O Si O O Si O O O O Si O O Si O O O O Si O Si O O O Si Si O O Si O O O O O O O O Hf O O Hf O O O O Hf O O Hf Hf O Hf O O O Hf O Hf O O O O O Hf O Hf O O O Hf O O Hf O O Hf Hf O O Hf O O O O Hf Hf O O O O Hf O Hf O O Hf O O O Hf O O O Hf O Hf O O Hf O Mo O O O O O O Mo Hg Mo Hg O Mo Hg O O O Hg O O O O O", "tags": "111000111110010001101110010110011100010110000011001010110000011100100001212122111212211222111112212121112212111121222211221111222212112222221121111111111111111111111111", "positions_angstrom": [[1.311, 4.384, 12.204], [4.517, 5.328, 13.794], [6.28, 7.452, 9.172], [1.159, 3.825, 5.96], [6.919, 7.622, 5.976], [6.469, 1.469, 6.197], [10.221, 4.012, 9.846], [8.221, 1.374, 12.447], [2.58, 8.005, 10.976], [7.4, 0.757, 11.191], [6.886, 7.498, 14.619], [8.874, 3.632, 6.285], [10.361, 4.846, 8.461], [8.797, 2.735, 16.36], [3.841, 4.795, 5.764], [1.033, 4.197, 7.547], [7.846, 0.888, 6.874], [7.068, 1.38, 9.727], [4.752, 10.125, 9.814], [4.77, 3.497, 5.365], [5.319, 4.929, 10.871], [9.933, 1.206, 9.838], [2.49, 9.806, 13.045], [8.081, 8.376, 6.86], [1.217, 0.791, 8.197], [6.327, 3.86, 11.524], [1.856, 8.238, 7.378], [4.058, 10.29, 12.938], [0.466, 0.036, 9.388], [8.982, 2.022, 6.579], [10.392, 9.069, 8.829], [4.343, 5.428, 12.168], [5.613, 8.752, 9.837], [4.357, 6.749, 14.478], [2.26, 1.358, 7.094], [3.602, 4.779, 7.363], [3.718, 9.927, 8.587], [9.392, 2.66, 10.261], [2.317, 4.683, 5.171], [7.873, 2.815, 9.677], [10.343, 2.49, 16.17], [7.567, 8.204, 8.419], [1.594, 2.268, 5.945], [10.159, 4.002, 5.334], [4.715, 6.122, 5.442], [6.066, 3.047, 6.248], [3.44, 4.282, 14.41], [5.501, 1.062, 9.502], [0.318, 7.854, 7.853], [0.245, 6.421, 8.627], [1.397, 10.321, 10.664], [8.157, 9.908, 6.318], [10.818, 8.473, 12.226], [4.162, 3.597, 8.305], [9.23, 2.572, 11.889], [5.372, 8.037, 14.778], [7.372, 3.883, 5.724], [3.384, 2.216, 7.906], [7.768, 0.681, 8.46], [3.17, 9.232, 7.211], [5.41, 7.195, 6.452], [4.26, 4.218, 9.813], [6.199, 6.255, 10.316], [1.697, 9.139, 11.76], [5.585, 6.609, 7.967], [2.811, 0.039, 6.318], [4.224, 10.32, 11.296], [9.612, 7.793, 6.732], [8.996, 4.578, 7.608], [4.389, 8.449, 6.52], [5.712, 3.369, 7.82], [5.048, 9.185, 13.68], [5.308, 0.253, 24.14], [3.012, 7.232, 18.891], [6.781, 0.254, 22.755], [3.969, 10.65, 20.225], [4.016, 9.011, 24.512], [9.301, 7.252, 22.561], [8.294, 6.802, 18.759], [8.041, 9.013, 20.932], [1.571, 2.208, 19.213], [9.304, 3.753, 22.562], [9.485, 6.302, 16.153], [5.309, 3.754, 24.143], [7.893, 5.506, 23.047], [1.284, 6.194, 14.361], [1.842, 5.489, 19.114], [6.776, 7.255, 22.753], [1.21, 2.003, 24.563], [1.209, 9.005, 24.566], [5.66, 2.539, 14.467], [11.1, 6.957, 19.813], [9.336, 3.529, 20.514], [10.415, 1.682, 20.181], [3.024, 3.759, 18.912], [4.055, 0.254, 22.554], [6.456, 9.002, 24.568], [2.772, 8.947, 20.849], [10.56, 3.753, 24.143], [5.436, 5.386, 20.514], [2.642, 5.508, 23.041], [4.842, 10.493, 18.367], [8.037, 2.073, 21.029], [10.19, 9.296, 19.581], [2.646, 2.006, 23.04], [1.525, 7.257, 22.75], [6.425, 4.515, 17.403], [7.896, 2.004, 23.048], [5.271, 1.911, 20.229], [11.132, 4.08, 19.845], [7.041, 5.399, 19.158], [9.168, 7.5, 20.341], [6.78, 3.755, 22.756], [8.326, 5.47, 20.921], [2.645, 9.006, 23.038], [1.53, 0.255, 22.749], [1.207, 5.505, 24.566], [6.454, 5.505, 24.569], [2.252, 0.228, 19.022], [4.208, 3.71, 20.505], [10.558, 7.254, 24.143], [9.307, 0.248, 22.562], [2.932, 5.511, 20.897], [2.876, 2.009, 20.901], [11.37, 2.435, 17.378], [8.879, 0.317, 20.299], [4.053, 3.756, 22.559], [10.563, 0.252, 24.142], [9.267, 5.506, 24.516], [9.27, 2.006, 24.518], [1.536, 8.758, 19.07], [4.013, 5.51, 24.512], [1.919, 2.224, 13.57], [8.036, 0.825, 18.594], [7.894, 9.004, 23.046], [4.049, 7.263, 22.557], [1.528, 3.756, 22.75], [4.017, 2.007, 24.511], [5.306, 7.256, 24.141], [6.457, 2.004, 24.569], [4.308, 7.171, 20.42], [5.843, 2.887, 19.286], [9.267, 9.003, 24.519], [7.311, 2.402, 17.706], [8.215, 10.018, 15.669], [11.194, 6.775, 16.006], [8.371, 3.838, 18.854], [5.597, 7.032, 18.706], [11.989, 5.482, 17.085], [10.437, 8.547, 14.861], [9.18, 0.129, 12.998], [1.218, 8.203, 17.109], [1.682, 3.85, 13.864], [1.953, 6.212, 11.5], [5.607, 8.823, 18.091], [9.584, 6.865, 12.586], [7.234, 9.032, 18.011], [9.607, 10.077, 14.731], [7.087, 5.984, 16.092], [5.061, 8.502, 16.319], [5.875, 4.596, 14.203], [10.543, 1.009, 15.413], [7.868, 4.984, 12.451], [4.47, 1.25, 13.571], [7.374, 1.985, 13.65], [10.842, 3.661, 15.085], [5.215, 8.976, 20.205], [6.082, 1.826, 16.202]]}, "run_times": ["melt and quench of 2 cells with the learned potential PET-MAD, 64 runs (168 atoms): 3,523 to 6,731 s each on 4 vCPUs (AMD EPYC, Intel Xeon).", "r²SCAN relaxation, 121 runs (168 atoms): 166 to 1,417 s each on 16 vCPUs (AMD EPYC, Intel Xeon).", "HSE06 single point, 3 runs (168 atoms): 482 to 1,076 s each on 16 vCPUs (AMD EPYC, Intel Xeon)."]}